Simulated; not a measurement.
{"formula": "SrYMn2O6", "space_group": "Pmn2_1", "property": "orbital make-up of the electronic states", "method": {"name": "r²SCAN+U (U = 1.7 eV on Mn), with Löwdin's projections of the states", "program": "our DFT code", "known_error": "In our tests on eleven compounds of Cr to Ni, VASP's U, which acts on other orbitals than our DFT code's, gave the d states 1 to 9 points more of the valence edge, in one made the lowest empty state another band's, and moved the d states' centre up by up to 0.4 eV and the anion's p down by up to 0.6 in the five where those were compared, while another choice of orbitals often changes a share by 10 to 60% of itself."}, "notes": ["Our DFT code projects the states on free atoms' orbitals, made orthogonal by Löwdin's method, and our own script averages over energy, so counts and shares are approximate.", "A shell's centre is the mean energy of the middle 80% of its filled states, over all its element's atoms, and its marks are the means around their 10% and 90% points. Its count includes its share of the bonds, so a formally empty shell has one too.", "What a shell has below the lowest energy that is counted, as in the 2s bands of N, O and F, is left out, so its count can be short.", "Energies are from the Fermi level, and states are counted down to −12 eV. A shell may have gaps between its marks, so its centre is a mean and needn't be a level. Weight in a distant band can pull a mark far out, and the centre too.", "The U lowers the filled states of the shell that it acts on and raises the empty ones, so these figures depend on its size.", "Densities of states are of both spins, and are converged to about 5%, except beside narrow peaks and in dips. Those at the Fermi level are averaged over about 0.1 eV, so beside a steep edge they take in its tail.", "The rest of the states lies in shells that aren't named, such as most elements' outer s, or in no orbital, as between the atoms. Most metals' empty p shells aren't projected on, so their neighbours' counts and shares take in part of that weight.", "The empty d shell of Sr is projected on for the shares, and not for the counts.", "The d shells of Sr and Y are wide enough to take in part of the neighbours' states, so their weight in the filled states and at the Fermi level can be too high.", "The remaining notes are on the crystal's structure and ground state.", "r²SCAN+U can choose the wrong magnetic order, or give one to a crystal that really has none."], "caution": "The crystal's structure or ground state is in some doubt; see the notes after the results.", "values": {"filled_shells": {"Y 4d": {"electrons_per_atom": 1.1, "centre_eV": -3.98, "lower_mark_eV": -6.1, "upper_mark_eV": -2.2}, "Mn 3d": {"electrons_per_atom": 4.9, "centre_eV": -4.56, "lower_mark_eV": -6.4, "upper_mark_eV": -1.6}, "O 2p": {"electrons_per_atom": 5.0, "centre_eV": -3.61, "lower_mark_eV": -6.0, "upper_mark_eV": -1.8}}, "states_at_the_fermi_level_per_eV_per_atom": 0.14, "mean_states_per_eV_per_atom_in_ranges_from_the_fermi_level": {"−1.5 to 0 eV": 0.085, "−0.3 to 0 eV": 0.15, "0 to 0.3 eV": 0.12, "0 to 1.5 eV": 0.11}, "shares_at_the_fermi_level_percent": {"Mn 3d": 53, "O 2p": 38, "Y 4d": 1, "the rest": 8}, "states_at_the_fermi_level_per_eV_per_atom_of_its_element": {"Sr 4d": 0.004, "Y 4d": 0.016, "Mn 3d": 0.36, "O 2p": 0.086}}, "structure": {"cell": {"a": 7.58, "b": 5.478, "c": 5.386}, "sites": [["Sr", "2a", 0, 0.2245, 0], ["Y", "2a", 0, 0.6951, 0.4818], ["Mn", "4b", 0.2494, 0.7552, 0.9961], ["O", "2a", 0, 0.2766, 0.5505], ["O", "2a", 0, 0.7607, 0.9032], ["O", "4b", 0.2044, 0.9552, 0.2933], ["O", "4b", 0.2163, 0.4799, 0.2255]], "relaxed_in": "r²SCAN+U (U = 1.7 eV on Mn)", "starting_structure": "a guess, made by putting other elements into another crystal's structure, and relaxing or resizing it with learned potentials"}, "ground_state": {"method": "r²SCAN+U", "program": "our DFT code", "energy_above_hull_meV_per_atom": 22, "magnetic_order": "ferromagnetic"}, "notes_on_the_results": {"notes": ["Within 1.5 eV of the Fermi level the density of states, per eV and atom and averaged over about 0.1 eV, is highest (0.43) at the lower end of that range. Unaveraged, it is under 0.002, as in a gap or a very light band, from about −1.43 to −1.03 eV.", "The remaining notes are on the crystal's structure and ground state.", "The electrons with a U may settle in several states, and this is the lowest that a search found in this cell.", "The crystal comes out as a metal with its U, which suits insulators: a U favours moments, and an order of charges or orbitals that would open a gap can be missed."]}, "run_times": {"this_property": ["Our DFT code, r²SCAN+U single point with density of states, 2 runs (20 atoms, 245 k-points, 1,296-point k-mesh for the density of states, spin-polarised): 2.1 to 2.3 min each on 16 vCPUs (AMD EPYC).", "Of these, the runs added for the analysis of the shells (methods run: r²SCAN+U) used 36 vCPU-minutes.", "Of these, the runs added for the analysis of the Fermi level (methods run: r²SCAN+U) used 34 vCPU-minutes.", "A calculation may also rest on runs that weren't added for it."]}}